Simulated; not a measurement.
{"formula": "TlBiW2O8", "space_group": "C2/c", "property": "effective masses", "method": {"name": "r²SCAN without spin–orbit coupling or phonons, as the bare bands' conductivity masses, averaged over each edge's carriers at 300 K", "program": "The DFT code and BoltzTraP2 26.3.1", "known_error": "Without spin–orbit coupling, masses in compounds of Tl, Pb, Bi, Po or At can be far off, and in our tests on two lead chalcogenides were about four times the measured ones or more."}, "notes": ["A carrier's mass is the harmonic mean over directions.", "The distance to the next band is the least at one k-point, among the states within 0.1 eV of the edge.", "Spin–orbit coupling on its heavy atoms can change the masses markedly.", "Coordinates of k are in the reciprocal axes of the conventional cell.", "The remaining notes are on the crystal's structure and ground state.", "With spin–orbit coupling a gap in r²SCAN is usually too narrow, so it needn't be nearer the real one than the gap without."], "structure": {"cell": {"a": 10.852, "b": 10.708, "c": 7.619, "beta": 130.9}, "sites": [["Tl", "4e", 0, 0.2087, 0.25], ["Bi", "4e", 0, 0.7779, 0.25], ["W", "8f", 0.194, 0.4993, 0.7315], ["O", "8f", 0.0218, 0.3948, 0.9737], ["O", "8f", 0.1317, 0.0803, 0.6904], ["O", "8f", 0.1889, 0.4323, 0.4404], ["O", "8f", 0.2256, 0.1545, 0.1348]], "relaxed_in": "r²SCAN", "starting_structure": "a calculated one from the Materials Project"}, "values": {"electron_mass_mₑ": 1.1, "electron_masses_by_direction_mₑ": {"at 17° from the normal to the ab plane": 0.78, "along b": 1.4, "at 17° from a": 1.4}, "electron_density_of_states_mass_mₑ": 1.9, "effective_density_of_conduction_states_at_300_K_per_cm3": 6.4e+19, "conduction_bottom_at": "zone-boundary point k = (0.5, 0.5, 0)", "distance_to_the_next_conduction_band_eV": 0.23, "hole_mass_mₑ": 1.4, "hole_masses_by_direction_mₑ": {"along b": 0.97, "at 4° from c": 1.1, "at 4° from the normal to the bc plane": 7.2}, "hole_density_of_states_mass_mₑ": 2.6, "effective_density_of_valence_states_at_300_K_per_cm3": 1.1e+20, "valence_top_at": "near k = (0, 0.52, 0)", "distance_to_the_next_valence_band_eV": 0.37}, "ground_state": {"method": "r²SCAN", "program": "dft", "energy_above_hull_meV_per_atom": 0, "magnetic_order": "none"}, "notes_on_the_results": {"notes": ["The remaining notes are on the crystal's structure and ground state.", "Without spin–orbit coupling, a wide gap in r²SCAN of an oxide of Bi is typically within about 10% of the measured edge of absorption."]}, "run_times": {"this_property": ["r²SCAN single point with band energies, 5 runs (24 atoms, 3×3×3 k-mesh): from 11 s (bands at 53 k-points) to 46 s (bands at 320 k-points) on 16 vCPUs (Intel Xeon), summing to 2.6 min.", "BoltzTraP2, band interpolation and Boltzmann transport (24 atoms, 5 bands, 571 irreducible k-points): 5 s on 4 vCPUs (AMD EPYC).", "Together these used 42 vCPU-minutes."]}}